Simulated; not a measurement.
{"formula": "SnO2", "space_group": "P4_2/mnm", "property": "sound speeds, the Debye temperature, and rough estimates of the thermal conductivity", "method": {"name": "Christoffel's equation for sound, starting from the crystal as relaxed in vdW-DF-cx", "program": "VASP 6.6.1", "run_in": "vdW-DF-cx", "by_quantity": ["Debye temperature, longitudinal speed of sound, transverse speed of sound: vdW-DF-cx, from the elastic constants"], "in_general": "The elastic constants, from strained cells in the ground state's own method, give the speeds and the Debye temperature. Cahill's model gives the conductivity of a glass, and Slack's formula a rough one for the crystal, with no scattering calculated and the anharmonicity guessed from Poisson's ratio. In our test on 51 measured crystals, with r²SCAN's elastic constants, Slack's was typically off by a factor of 2.6, either way. The ground state's own program gives the stresses. Our own scripts fit the elastic constants to them, and apply the published formulas."}, "values": {"longitudinal_sound_speed_of_a_polycrystal_in_km/s": 6.69, "shear_sound_speed_of_a_polycrystal_in_km/s": 3.57, "Debye_mean_of_the_sound_speeds_in_km/s": 3.87, "highest_sound_speed_in_any_direction_in_km/s": 7.64, "lowest_sound_speed_in_any_direction_in_km/s": 2.16, "acoustic_impedance_of_a_polycrystal_in_MRayl": 45.7, "Debye_temperature_from_the_elastic_constants_in_K": 501, "least_lattice_thermal_conductivity_at_300_K_by_Cahill's_model_in_W/(m_K)": 1.19, "lattice_thermal_conductivity_at_300_K_by_Slack's_formula_in_W/(m_K)": 14.4}, "structure": {"cell": {"a": 4.773, "c": 3.22}, "sites": [["Sn", "2a", 0, 0, 0], ["O", "4f", 0.3061, 0.3061, 0]], "relaxed_in": "vdW-DF-cx", "starting_structure": "a measured one from the Crystallography Open Database"}, "notes_on_the_results": {"notes": ["Sound, from the elastic constants by VASP's vdW-DF-cx: in a polycrystal 6.69 km/s lengthwise and 3.57 in shear, from a bulk modulus of 190 GPa, a shear modulus of 86.9 GPa and a density of 6.82 g/cm³. Its acoustic impedance is 45.7 MRayl.", "The three waves' speeds in km/s are 5.77, 5.31 and 3.62 along a; 7.64, 3.62 and 3.62 along c. Over all directions they range from 2.16 to 7.64.", "Debye temperature: 501 K, from a mean speed of 3.87 km/s, which is over the single crystal's directions and weights the slowest waves most.", "Cahill's model gives 1.19 W/(m K) at 300 K for the conductivity that its lattice would have as a glass, which is roughly the least that it could have.", "Slack's formula gives 14 W/(m K) at 300 K, for 6 atoms in the primitive cell and a Grüneisen parameter of 1.78, which is only guessed from Poisson's ratio, 0.30. No scattering of phonons was calculated."]}, "run_times": {"this_calculation": ["The learned potential PET-OMat, finite-difference Hessian to precondition DFT's relaxation, 4 runs (6 atoms): 8 to 9 s each on 4 vCPUs (AMD EPYC), summing to 34 s.", "VASP, vdW-DF-cx relaxation in a fixed cell for the elastic constants, 4 runs (6 atoms, 648 k-points): from 1.9 min (2 steps) to 7.5 min (4 steps) on 16 vCPUs (AMD EPYC), summing to 17 min.", "Together these used 4.6 vCPU-hours."]}}